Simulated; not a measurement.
{"formula": "Ni3ZnB2", "space_group": "C2/m", "property": "optical response and colour of a metal", "method": {"name": "r²SCAN", "program": "dft", "known_error": "In our tests on 21 metals, its reflectance near 633 nm missed the measured one by 4 percentage points in the median, but by 19 to 28 in copper, TiN and AuAl₂, and in an earlier test by 38 in VN."}, "notes": ["The spectrum is that of independent particles, without local fields or spin–orbit coupling. The free electrons' damping isn't calculated, but taken as 0.1 eV. The transitions between bands are smeared by 0.1 eV, and their lifetimes, which would smooth peaks and dips, are left out.", "A reflectance is a flat surface's at normal incidence, and the colour is that of its mirror reflection in daylight. They and ε are means over polarisations. The film is free-standing and has that mean ε, and the sunlight is AM1.5G. The sphere is far smaller than the wavelength, and a value for a range is a mean over photon energy.", "The lowest plasmon is taken as the first energy at which ε₁ rises through zero with an ε₂ under 2, or under 5 if that zero is sharp. The strongest peak of energy loss can lie far higher. Over 8 eV ε₁ often grazes zero, so the plasmon can be many eV wide, and another zero could have counted. Its energy hasn't been tested against measurement."], "caution": "The crystal's structure or ground state is in some doubt; see the notes after the results.", "values": {"unscreened_plasma_energy_of_free_electrons_eV": 3.83, "least_unscreened_plasma_energy_over_polarisations_eV": 3.17, "polarisation_of_plasmon_and_onset": "in the direction in which the crystal conducts best", "lowest_plasmon_eV": 14.09, "interband_onset_eV": null, "reflectance_percent": {"450 nm": 46, "550 nm": 51, "633 nm": 52, "650 nm": 52}, "permittivity_at_633_nm": {"ε1": 2.5, "ε2": 20}, "interband_ε2": {"0.5 eV": 69, "0.75 eV": 47, "1 eV": 27, "1.25 eV": 20, "1.5 eV": 19, "2 eV": 20, "3 eV": 14, "5 eV": 9.1}, "colour_CIELAB": {"L*": 77, "a*": -1, "b*": 5, "C*": 5}, "sunlight_absorbed_by_an_opaque_piece_percent": 45, "daylight_through_a_10_nm_film_percent": 25, "width_of_hyperbolic_range_eV": 0.0, "absorption_of_a_small_sphere_in_water_um2_per_um3": {"400 to 700 nm": 15, "700 to 1350 nm": 6.3}, "mean_interband_ε2_from_800_to_2500_nm": 34}, "structure": {"cell": {"a": 9.425, "b": 2.854, "c": 8.359, "beta": 101.36}, "sites": [["Ni", "4i", 0.0054, 0, 0.2106], ["Ni", "4i", 0.1383, 0, 0.502], ["Ni", "4i", 0.282, 0, 0.2482], ["Zn", "4i", 0.3617, 0, 0.9753], ["B", "4i", 0.3434, 0, 0.6852], ["B", "4i", 0.4847, 0, 0.3872]], "relaxed_in": "r²SCAN", "starting_structure": "a measured one from the Crystallography Open Database"}, "ground_state": {"method": "r²SCAN", "program": "dft", "energy_above_hull_meV_per_atom": 0, "magnetic_order": "none"}, "notes_on_the_results": {"notes": ["The free electrons' plasma energy is 3.83 eV (4.4 along b, 3.8 nearly perpendicular to the ab plane and 3.2 at 9° from a). The plasmon is given for light polarised in the direction in which the crystal conducts best. That polarisation's ε₁ first rises through zero at 1.44 eV, but with an ε₂ of 18 that is too damped to count as a plasmon. The lowest zero that is sharp, or has little loss, is the plasmon at 14.09 eV.", "For light polarised in the direction in which the crystal conducts best, the ε₂ of the transitions between bands is already over 1 at 0.3 eV, the lowest energy that is looked at, so no onset is given. A clear window, in which it stays under 1 just above the plasmon, is looked for only where the plasmon lies under 5 eV.", "At 633 nm, depending on the polarisation, the reflectance runs from 49 to 53%, a contrast of 4 points.", "The absorption of a small sphere of it in water has no strong, clear peak between 0.5 and 5 eV, but rises to 50 μm² per μm³ by 5 eV. The sphere's plasmon needs ε₁ near −3.5 and a small ε₂.", "From 1.95 eV to 4.10 eV, ε₁ is negative for one polarisation and positive for another, and that is the widest of several such stretches. But to count as hyperbolic it has to be larger in size than ε₂ in both, and no such range is 0.05 eV wide. Within that stretch it comes nearest at 2.44 eV, where ε is −2.9 + 16i at 5° from c and 2.6 + 14i nearly perpendicular to the bc plane.", "The remaining notes are on the crystal's structure and ground state.", "Learned potentials relaxed some other structures of this formula and put them higher, and DFT didn't calculate them, so one may still be lower."]}, "run_times": {"this_property": ["r²SCAN single point with independent-particle optics (12 atoms, 576 k-points, 69 empty bands): 22 min on 16 vCPUs (Intel Xeon)."]}}